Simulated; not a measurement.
{"formula": "NaTlF2", "space_group": "P4/nmm", "property": "relaxed structure and formation energy", "method": {"name": "r²SCAN+rVV10", "program": "our DFT code", "known_error": "On layered crystals in our tests, it missed measured formation enthalpies by 0.08 eV per atom and volumes by 1.9% on average; but in 131 F-rich crystals, r²SCAN+rVV10, mostly without a U, made every volume smaller than the measured one, by 6% on average. Its competing phases and elements may have used any of our builds. Put on one zero, their energies agreed within 0.13 meV per atom in nine of ten, but about one magnetic run in fifty ended in another state."}, "notes": ["The values with spin–orbit coupling rest on a further run, with no atom moved. All the others leave it out. In our tests on six compounds, our DFT code and VASP differed by 0.01 eV per atom on average in the coupling's effect on the formation energy.", "The hull is built from a list of measured and predicted phases of these elements, in the same method. Most of those were relaxed by a learned potential and then loosely by DFT, which in a few left the potential's cell as it was.", "Without spin–orbit coupling, which lowers free atoms of Tl, Pb, Bi and Po, the cohesive energy is too high.", "A label such as F1 counts that element's sites, in the structure's order.", "The formation energy is relative to bcc Na, hcp Tl and F₂ molecules.", "Our list of phases has no other structure of this formula, so none was compared.", "Without spin–orbit coupling, the gap in r²SCAN+rVV10 of a halide of Tl or Pb is typically about 10% too narrow.", "With spin–orbit coupling a gap in r²SCAN+rVV10 is usually too narrow, so it needn't be nearer the real one than the gap without."], "values": {"formation_energy_eV_per_atom": -2.373, "energy_above_hull_meV_per_atom": 62, "cohesive_energy_eV_per_atom": 3.69, "band_gap_eV": 3.33, "gap_is_direct": false, "least_direct_gap_eV": 3.48, "density_g_per_cm3": 6.65, "volume_Å3_per_atom": 16.57, "magnetic_order": "none", "formation_energy_with_spin_orbit_eV_per_atom": -2.33, "band_gap_with_spin_orbit_eV": 3.2, "least_direct_gap_with_spin_orbit_eV": 3.29, "dimensions_of_bonding": 2, "is_polar": false, "nearest_neighbours_Å": {"Na–F": 2.13, "Tl–F": 2.58}, "neighbours": {"Na": "6 F (1 at 2.13, 1 at 2.23 and 4 at 2.48 Å) [NaF₆ octahedron, uneven bonds]", "Tl": "5 F (4 at 2.58 and 1 at 2.72 Å)", "F1": "1 Na at 2.13 Å and 4 Tl at 2.58 Å", "F2": "5 Na (1 at 2.23 and 4 at 2.48 Å) and 1 Tl at 2.72 Å"}, "shortest_distances_of_other_pairs_Å": {"Na–Na": 3.25, "Tl–Tl": 3.5, "Na–Tl": 3.77}, "lowest_mixture_of_other_formulas": [{"formula": "NaF", "space_group": "Fm-3m", "share_of_atoms": 0.5, "formation_energy_eV_per_atom": -2.981, "structure_is_from": "the Materials Project"}, {"formula": "TlF", "space_group": "Pbcm", "share_of_atoms": 0.5, "formation_energy_eV_per_atom": -1.889, "structure_is_from": "the Materials Project"}], "energy_above_that_mixture_meV_per_atom": 62}, "structure": {"origin_choice": 2, "cell": {"a": 3.503, "c": 10.799}, "sites": [["Na", "2c", 0.25, 0.25, 0.0977], ["Tl", "2c", 0.25, 0.25, 0.6388], ["F", "2c", 0.25, 0.25, 0.295], ["F", "2c", 0.25, 0.25, 0.8911]], "relaxed_in": "r²SCAN+rVV10", "before_relaxation": {"source": "a calculated one from the Alexandria database", "space_group": "Pmn2_1", "cell": {"a": 3.682, "b": 10.929, "c": 3.703}, "sites": [["Na", "2a", 0, 0.0993, 0], ["Tl", "2a", 0, 0.6491, 0.0476], ["F", "2a", 0, 0.2988, 0.0547], ["F", "2a", 0, 0.8943, 0.0668]]}}, "notes_on_the_results": {"notes": ["DFT reaches this structure both by itself and after a learned potential has taken the relaxation's first steps. No distortion of lower symmetry was looked for, except any that an order of spins or orbitals brings, so the crystal may be unstable against one.", "The crystal's relaxation began in space group Pmn2_1 with 8 atoms in the primitive cell, and ended within 0.03 Å of the higher symmetry of space group P4/nmm.", "Through its 6 F, Na shares edges with 8 Na and 4 Tl, and corners with 4 Na (Na–F–Na 174°) and 1 Tl. Through its 5 F, Tl shares edges with 4 Na and 4 Tl, and corners with 1 Na and 4 Tl (Tl–F–Tl 148°).", "The strongest bonds, judged by their lengths, form layers, and the shortest contact between those is Tl–F at 3.71 Å.", "The relaxed crystal is itself among the listed phases, one from Alexandria.", "No moments survive from a start with parallel spins.", "The band gap is indirect, from a point near k = (0.4, 0, 0) to Γ. The least direct gap lies at a point near k = (0.42, 0, 0.48). Here k is in the reciprocal axes of the conventional cell."]}, "run_times": {"relaxation_and_ground_state": ["The learned potential PET-MAD, first guess at the structure, which DFT may not use (8 atoms): 19 s on 4 vCPUs (Intel Xeon).", "Our DFT code, r²SCAN+rVV10 single point, 3 runs (8 atoms): from 8 s (50 k-points) to 20 s (72 k-points, spin-polarised) on 4 vCPUs (Intel Xeon), summing to 40 s.", "Our DFT code, r²SCAN+rVV10 relaxation, 4 runs (8 atoms): from 15 s (50 k-points, 5 steps) to 18 s (80 k-points, 4 steps) on 4 vCPUs (Intel Xeon), summing to 67 s.", "Our DFT code, r²SCAN+rVV10 relaxation (8 atoms, 324 k-points, 4 steps): 15 s on 16 vCPUs (Intel Xeon).", "Our DFT code, r²SCAN+rVV10 single point with band energies, 3 runs (8 atoms, 80 k-points): from 7 s (bands at 20 k-points) to 16 s (bands at 119 k-points) on 4 vCPUs, summing to 36 s.", "Our DFT code, r²SCAN+rVV10+SOC single point with band energies, 2 runs (8 atoms, 50 k-points): 7 s (with a search for the band edges over many further k-points) and 8 s (bands at 16 k-points) on 16 vCPUs.", "Together these used 19 vCPU-minutes."]}}